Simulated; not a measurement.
{"formula": "BaSr2Sn3O9", "space_group": "C2", "property": "band gap under pressure", "method": {"name": "r²SCAN, from cells of slightly less and more volume with the shape and atoms relaxed, at 0 K", "program": "dft", "known_error": "In our tests of r²SCAN on nine mostly stiff crystals without moments, the gap's dE/d ln V was on average 1.0 eV from the measured one and its dE/dP 7 meV per GPa, though a soft crystal's error per GPa can be many times that."}, "notes": ["The slopes leave out spin–orbit coupling, which can change them.", "The remaining notes are on the crystal's structure and ground state.", "The gap of an oxide of Zn, Cd, In or tetravalent Sn in r²SCAN is often half the real one."], "caution": "Some of these results are doubtful; see the notes after them.", "structure": {"cell": {"a": 9.973, "b": 5.794, "c": 14.083, "beta": 90.25}, "sites": [["Ba", "4c", 0.1668, 0, 0.3327], ["Sr", "2a", 0, 0.4984, 0], ["Sr", "2b", 0, 0.5067, 0.5], ["Sr", "4c", 0.1668, 0.0087, 0.8353], ["Sn", "4c", 0.0004, 0.5018, 0.7523], ["Sn", "4c", 0.1664, 0.0024, 0.082], ["Sn", "4c", 0.1665, 0.001, 0.584], ["O", "2a", 0, 0.9348, 0], ["O", "2b", 0, 0.0611, 0.5], ["O", "4c", 0.0564, 0.2439, 0.1556], ["O", "4c", 0.0667, 0.7457, 0.6569], ["O", "4c", 0.0993, 0.2464, 0.6781], ["O", "4c", 0.1078, 0.7383, 0.1705], ["O", "4c", 0.1666, 0.4597, 0.3319], ["O", "4c", 0.1661, 0.5688, 0.8359], ["O", "4c", 0.2214, 0.2623, 0.9906], ["O", "4c", 0.229, 0.7417, 0.4938]], "relaxed_in": "r²SCAN", "starting_structure": "a calculated one from the Materials Project"}, "values": {"gap_slope_with_pressure_meV_per_GPa": 70.9, "gap_slope_with_log_volume_eV": -11.4, "least_direct_gap_slope_with_log_volume_eV": -11.7, "hydrostatic_bulk_modulus_GPa": 160}, "ground_state": {"method": "r²SCAN", "program": "dft", "energy_above_hull_meV_per_atom": 11, "band_gap_eV": 2.26, "band_gap_with_spin_orbit_eV": 2.27, "magnetic_order": "none"}, "notes_on_the_results": {"notes": ["With 2% less and more volume (steps of 0.02 in ln V), and the shape and atoms relaxed, the pressure changes by +3.36 and −3.06 GPa, which is a bulk modulus of 160 GPa. Each 1% of volume changes a by 0.34%, b by 0.30% and c by 0.36%, and the angles too.", "The r²SCAN gap changes by +232 meV when squeezed and by −224 meV when stretched, so dE/d ln V is −11.38 eV and dE/dP is 70.9 meV per GPa.", "The least direct gap changes by +238 meV when squeezed and by −229 meV when stretched, so its dE/d ln V is −11.68 eV and its dE/dP is 72.8 meV per GPa.", "Its elastic constants didn't settle whether the structure is mechanically stable, and these results are for it with its symmetry kept."]}, "run_times": {"this_property": ["r²SCAN relaxation in a fixed cell, 9 runs (30 atoms, 96 k-points): from 46 s (4 steps) to 75 s (5 steps) on 16 vCPUs (AMD EPYC), summing to 8.0 min.", "r²SCAN single point with band energies, 3 runs (30 atoms, 24 k-points): from 13 s to 23 s (both of those: bands at 38 k-points) on 16 vCPUs (AMD EPYC), summing to 52 s.", "Together these used 2.4 vCPU-hours."]}}